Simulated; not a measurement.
{"formula": "Mg4Ag3", "space_group": "R-3", "property": "optical response and colour of a metal", "method": {"name": "r²SCAN", "program": "dft", "known_error": "In our tests on 21 metals, its reflectance near 633 nm missed the measured one by 4 percentage points in the median, but by 19 to 28 in copper, TiN and AuAl₂, and in an earlier test by 38 in VN."}, "notes": ["The spectrum is that of independent particles, without local fields or spin–orbit coupling. The free electrons' damping isn't calculated, but taken as 0.1 eV. The transitions between bands are smeared by 0.1 eV, and their lifetimes, which would smooth peaks and dips, are left out.", "A reflectance is a flat surface's at normal incidence, and the colour is that of its mirror reflection in daylight. They and ε are means over polarisations. The film is free-standing and has that mean ε, and the sunlight is AM1.5G. The sphere is far smaller than the wavelength, and a value for a range is a mean over photon energy. The dip is the lowest clear local minimum from 390 to 750 nm, and its place is only rough.", "r²SCAN puts the filled d bands of Ag too high, so any transitions from them begin too low, in a true metal by some tenths of an eV.", "The lowest plasmon is taken as the first energy at which ε₁ rises through zero with an ε₂ under 2, or under 5 if that zero is sharp. The strongest peak of energy loss can lie far higher. Over 8 eV ε₁ often grazes zero, so the plasmon can be many eV wide, and another zero could have counted. Its energy hasn't been tested against measurement."], "structure": {"cell": {"a": 12.454, "c": 5.78}, "sites": [["Mg", "3a", 0, 0, 0], ["Mg", "3b", 0, 0, 0.5], ["Mg", "18f", 0.0505, 0.2478, 0.1749], ["Ag", "18f", 0.0492, 0.233, 0.6805]], "relaxed_in": "r²SCAN", "starting_structure": "a calculated one from the Alexandria database"}, "values": {"unscreened_plasma_energy_of_free_electrons_eV": 7.55, "polarisation_of_plasmon_and_onset": "none, as they are those of the mean ε", "lowest_plasmon_eV": 8.76, "interband_onset_eV": null, "reflectance_percent": {"450 nm": 82, "550 nm": 82, "633 nm": 74, "650 nm": 72}, "permittivity_at_633_nm": {"ε1": -20, "ε2": 28}, "dip_in_reflectance": {"wavelength_nm": 740, "reflectance_percent": 65}, "interband_ε2": {"0.5 eV": 34, "0.75 eV": 17, "1 eV": 10, "1.25 eV": 12, "1.5 eV": 16, "2 eV": 26, "3 eV": 4.5, "5 eV": 1.7}, "plasmonic_quality_−ε1/ε2_at_633_nm": 0.72, "colour_CIELAB": {"L*": 92, "a*": -3, "b*": -1, "C*": 4}, "sunlight_absorbed_by_an_opaque_piece_percent": 20, "daylight_through_a_10_nm_film_percent": 19, "width_of_hyperbolic_range_eV": 0.0, "absorption_of_a_small_sphere_in_water_um2_per_um3": {"400 to 700 nm": 11, "700 to 1350 nm": 3.9}, "mean_interband_ε2_from_800_to_2500_nm": 16}, "ground_state": {"method": "r²SCAN", "program": "dft", "energy_above_hull_meV_per_atom": 6, "magnetic_order": "none"}, "notes_on_the_results": {"notes": ["The free electrons' plasma energy is 7.55 eV (7.6 across c and 7.5 along c). With the transitions between bands, the lowest plasmon lies at 8.76 eV, where the mean ε₁ rises through zero and ε₂, with the free electrons' part, is 1.1.", "Up to 8 eV, the mean ε₂ of the transitions between bands has a local peak of 29 at 1.9 eV. It is already over 1 at 0.3 eV, the lowest energy that is looked at, so no onset is given. A clear window, in which it stays under 1 just above the plasmon, is looked for only where the plasmon lies under 5 eV.", "Between 0.5 and 5 eV, a small sphere of it in water absorbs with its most prominent peak at 4.71 eV, where its cross-section for each volume is 281 μm² per μm³ and ε is −3.4 + 1.8i. The sphere's plasmon needs ε₁ near −3.5 and a small ε₂."]}, "run_times": {"this_property": ["r²SCAN single point with independent-particle optics (14 atoms, 256 k-points, 175 bands, k·p interpolation between the k-points): 84 s on 16 vCPUs (Intel Xeon)."]}}